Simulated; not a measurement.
{"formula": "Ni4Rh4Cu", "space_group": "I4/mmm", "property": "electric field gradients and quadrupole couplings", "method": {"name": "r²SCAN", "program": "our DFT code", "known_error": "In our tests on 74 crystals, none a known magnet or with a U, 83 quadrupole couplings lay typically 10% from the measured ones, but small ones can be far off, and in four salts with nearly degenerate d orbitals Fe's Mössbauer splittings were mostly 1.6 to 3 times too large."}, "notes": ["The gradients are for atoms at rest. Vzz is the tensor's principal value of largest size. A coupling is the size of eQVzz/h, for the isotope's tabulated quadrupole moment Q (Stone, IAEA, INDC(NDS)-0833, 2021).", "The gradient at Ni is less sure than the known error says. In our repeats of gradients over 0.3 × 10²¹ V/m² that passed our other checks, our DFT code's and VASP's sizes differed by over a quarter at 17 of 48 sites of Ni and 12 of 44 of Ir, against 4% of all others.", "The gradients are those of the magnetic state, whose order, uneven filling of the orbitals or slight distortion can give a site a gradient or an asymmetry that the structure's symmetry forbids. Where it makes a site's atoms differ, the largest is given. An NQR line leaves out the hyperfine field of that order, which would split it.", "The remaining notes are on the crystal's structure and ground state.", "r²SCAN can give a metal moments that are too large, or that the real one lacks, and can choose the wrong order."], "caution": "Some of these results are doubtful; see the notes after them.", "values": {"sites": {"Ni": {"Vzz_1e21_V_per_m2": -0.87, "asymmetry": 0.98, "isotope": "61Ni", "quadrupole_coupling_size_MHz": 3.43, "highest_NQR_line_MHz": 1.97}, "Rh": {"Vzz_1e21_V_per_m2": 1.46, "asymmetry": 0.21}, "Cu": {"Vzz_1e21_V_per_m2": -0.71, "asymmetry": 0.0, "Vzz_axis": "along c", "isotope": "63Cu", "quadrupole_coupling_size_MHz": 3.8, "highest_NQR_line_MHz": 1.9}}}, "structure": {"cell": {"a": 7.82, "c": 3.632}, "sites": [["Ni", "8i", 0.3402, 0, 0], ["Rh", "8h", 0.3319, 0.3319, 0], ["Cu", "2a", 0, 0, 0]], "relaxed_in": "r²SCAN", "starting_structure": "a calculated one from the Alexandria database"}, "ground_state": {"method": "r²SCAN", "program": "our DFT code", "energy_above_hull_meV_per_atom": 35, "magnetic_order": "ferromagnetic"}, "notes_on_the_results": {"notes": ["At Cu, a coarser mesh of k-points changes the gradient by 6%.", "By Löwdin's projections, Cu's d orbitals hold 9.69 electrons, and dxy + dx²−y² − (dxz + dyz)/2 − dz² is +0.03, with z along the axis of Vzz. These counts move charge from anions to cations, so they compare only between sites with like neighbours, and to about 0.03 electron. A positive imbalance makes Vzz more positive, but uneven p orbitals, which aren't counted, often outweigh it.", "At Ni and Rh, a coarser mesh of k-points may change the gradient by up to a quarter, or by 0.04 × 10²¹ V/m² where it is small.", "Where the asymmetry is near 1, Vzz's sign and axis say little.", "The remaining notes are on the crystal's structure and ground state.", "The ground state leaves out spin–orbit coupling, which is strong on Rh, and can change or remove the moments, and with them the order and any gap."]}, "run_times": {"this_property": ["Our DFT code, r²SCAN single point with electric field gradients, 2 runs (9 atoms, spin-polarised): 36 s (1,536 k-points) and 1.7 min (3,993 k-points) on 16 vCPUs (AMD EPYC).", "Our DFT code, r²SCAN single point (9 atoms, 1,029 k-points, spin-polarised): 36 s on 16 vCPUs (AMD EPYC).", "Together these used 46 vCPU-minutes."]}}